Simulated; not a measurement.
{"reaction": "ReBr6 → ReBr5 + Br", "what": "Loss of Br from rhenium hexabromide as a radical, in the gas", "about": "Each species is calculated as one uncharged molecule in vacuum, in its lowest form found, whatever its form in a real solid, liquid or vapour. Molecules are chosen to fill series, and some have never been made.", "series": ["Loss of Br from MBr6 as a radical, in the gas", "Loss of X from ReX6 as a radical, in the gas", "Loss of Br from ReBrₙ as a radical, in the gas"], "method": {"program": "The DFT code, in Gaussian basis sets, with all electrons and scalar relativity (X2C).", "structures": "Shapes, conformers and spins were searched with the learned potential OrbMol-v2. The lowest few of each spin were then relaxed in PBE0-D3(BJ), which also gave the harmonic vibrations. That used x2c-TZVPPall on C and H, and the energies' basis on other atoms.", "energies": "Single points on those structures, each with a search for lower electronic states, in x2c-TZVPPall (quadruple zeta from K on) with added diffuse functions, and with no counterpoise correction. Open shells are unrestricted, and so is a singlet where that lowers it. Each species has the spin that is lowest in ωB97M-V, which is the main method. ωB97M(2) is a double hybrid. Its second-order term can fail badly for a partly filled d shell, above all in the first row.", "CCSD(T)": "On restricted Hartree–Fock orbitals, in x2c-TZVPPall, plus MP2's change on going to x2c-QZVPPall with added diffuse functions. Hf to Hg instead have cc-pwCVTZ-PP and cc-pwCVQZ-PP, with core potentials. The valence is correlated, with any shells just under it, and the rest is frozen. It isn't extrapolated to a complete basis. Where CCSD(T)'s reference wasn't Hartree–Fock's lowest determinant, both runs of MP2 kept that reference, by maximum overlap. ", "thermal_terms": "An ideal gas at 1 bar, of rigid rotors with PBE0-D3(BJ)'s unscaled harmonic vibrations. The entropy of modes under about 100 cm⁻¹ is damped by Grimme's formula. Only one conformer counts, so entropies and free energies of floppy molecules are rough. All the methods share these terms, and the spin–orbit shift.", "charges_and_bond_orders": "Intrinsic charges and spin populations come from the DFT code's own form of intrinsic atomic orbitals, and bond orders are Wiberg–Mayer indices in similar orbitals.", "spin_orbit_coupling": "Its shift is that of self-consistent two-component PBE0, in a triple-zeta basis with spin–orbit core potentials on heavy atoms. A light degenerate radical has its first-order lowering instead, and a free F, Cl or Br atom has its hydride's shift plus that lowering (an atom's from the DFT code's built-in PBE atom)."}, "check_against_measurements": "On 30 measured transition metals' bond enthalpies (nearly all to F, Cl or methyl, and none of them to Zr or Hf), ωB97M-V is off by a mean of 18 kJ/mol (4.8%), and passes the marks that were set beforehand. Its changes between like molecules are 23% off, and 47 of the 49 clear ones have the right sign. The other methods' mean errors are PBE0-D3(BJ) 3.7%, r²SCAN-D4 6.2%, ωB97M(2) 5.3%, CCSD(T) 3.8% on 25. CCSD(T)'s leaves out 1 case with a free Cu atom or opposed spins, withheld by a rule made after this check showed that such values can be far off.", "check_of_the_search": "Of 139 random reactions that were searched again, with 2.5 times the effort and other random starts, 0 of 263 species and 2 of 32 saddles came out over 4 kJ/mol lower. The largest fall in a barrier was 41 kJ/mol (13%). The reaction enthalpies moved by a mean of 0.1 kJ/mol (0.04%). That leaves out 1 whose repeat hadn't ended.", "doubts": ["Some of these results are doubtful; see the notes after them."], "products_less_reactants": {"enthalpy_at_298_K_kJ_per_mol": {"ωB97M-V": 9.0, "PBE0-D3(BJ)": 61.8, "r²SCAN-D4": 98.5, "ωB97M(2)": 61.5, "CCSD(T)": 47.0}, "agreement": "The 5 values agree on its sign. They span 89 kJ/mol, or 994% of ωB97M-V's.", "its_parts_kJ_per_mol": {"ωB97M-V electronic energy": 17.5, "spin–orbit shift": -7.2, "PBE0-D3(BJ) zero-point energy": -1.6, "heating to 298 K": 0.3}, "PBE0-D3(BJ)_entropy_at_298_K_J_per_mol_K": 138, "ωB97M-V_Gibbs_energy_at_1_bar_kJ_per_mol": {"298 K": -32, "500 K": -61, "700 K": -89}, "D3(BJ)_dispersion's_part_of_PBE0's_value_kJ_per_mol": 11.3}, "the_broken_bond_in_PBE0-D3(BJ)": {"ligand": "Br", "distances_Å": {"Re–Br": 2.433}, "bond_order": 0.89, "relaxed_force_constant_N_per_m": 159, "ligand's_intrinsic_charge_e": -0.18, "ligand's_Bader_charge_e": -0.3, "electronic_energy_to_part_the_unrelaxed_fragments_kJ_per_mol": 164, "their_relaxation_afterwards_kJ_per_mol": {"the rest": -94, "the ligand": 0}}, "ceilings_on_the_rate": {"method": "A rough ceiling, as no path was searched: the equilibrium constant, times the rate at which the two products would rejoin if every collision of hard spheres 5 Å across did so, and at most kT/h. A barrier to rejoining, a change of spin or the need to line up makes the real rate lower, perhaps by powers of ten. It's the forward rate alone, in the high-pressure limit, so a small molecule at a reactor's pressure can be far slower, and a surface far faster. The rates aren't checked against measurements, and an error of 10 kJ/mol changes one 8-fold at 300 °C. The methods share their entropies, whose error can be tenfold too, and isn't in the spread.", "200 °C": {"log10_of_the_rate_per_s": {"ωB97M-V": 13.0, "PBE0-D3(BJ)": 10.1, "r²SCAN-D4": 6.1, "ωB97M(2)": 10.2, "CCSD(T)": 11.8}, "spread_across_methods_in_powers_of_ten": 6.9, "at the cap that kT/h sets": ["ωB97M-V"]}, "300 °C": {"log10_of_the_rate_per_s": {"ωB97M-V": 13.1, "PBE0-D3(BJ)": 11.3, "r²SCAN-D4": 7.9, "ωB97M(2)": 11.3, "CCSD(T)": 12.6}, "spread_across_methods_in_powers_of_ten": 5.1, "at the cap that kT/h sets": ["ωB97M-V"]}, "400 °C": {"log10_of_the_rate_per_s": {"ωB97M-V": 13.1, "PBE0-D3(BJ)": 12.1, "r²SCAN-D4": 9.3, "ωB97M(2)": 12.1, "CCSD(T)": 13.1}, "spread_across_methods_in_powers_of_ten": 3.9, "at the cap that kT/h sets": ["ωB97M-V", "CCSD(T)"]}}, "species": [{"species": "ReBr6", "name": "rhenium hexabromide", "formula": "Br6Re", "spin": "doublet", "⟨S²⟩_in_ωB97M-V": 0.769, "starts_relaxed": {"by the learned potential": 16, "by DFT, until clearly higher": 5}, "in_PBE0-D3(BJ)": {"bonds_to_the_centre": [{"ligand": "Br", "count": 6, "distances_Å": {"Re–Br": 2.433}, "bond_order": 0.89, "relaxed_force_constant_N_per_m": 159, "ligand's_intrinsic_charge_e": -0.18}], "angles_degrees": {"Br–Re–Br": [90, 180]}, "centre's_charge_e": {"intrinsic": 1.08, "Bader": 1.78}, "centre's_intrinsic_spin_population": 0.83, "dipole_moment_D": 0.0, "highest_filled_level_eV": -7.9, "orbital_gap_eV": 1.95, "zero_point_energy_kJ_per_mol": 13.2, "entropy_at_298_K_J_per_mol_K": 489, "strongest_harmonic_infrared_bands_[cm⁻¹,km/mol]": [[114, 32], [247, 274]], "atoms_Å": "Re 0.000 0.000 0.000; Br -2.034 0.948 -0.939; Br -0.607 -2.184 -0.879; Br 0.606 2.184 0.881; Br 2.035 -0.946 0.940; Br 1.189 0.502 -2.061; Br -1.189 -0.503 2.060"}}, {"species": "ReBr5", "name": "rhenium pentabromide", "formula": "Br5Re", "spin": "triplet", "⟨S²⟩_in_ωB97M-V": 2.021, "spins_tried": ["singlet", "triplet"], "electronic_energies_of_other_low_spins_over_this_one_kJ_per_mol": {"broken-symmetry singlet (a mixture of spins, with ⟨S²⟩ = 1.01 in ωB97M-V)": {"ωB97M-V": 30.5, "PBE0-D3(BJ)": 28.4, "r²SCAN-D4": 26.5, "ωB97M(2)": 26.1}}, "starts_relaxed": {"by the learned potential": 34, "by DFT, until clearly higher": 11}, "in_PBE0-D3(BJ)": {"bonds_to_the_centre": [{"ligand": "Br", "count": 2, "distances_Å": {"Re–Br": 2.449}, "bond_order": 0.81, "relaxed_force_constant_N_per_m": 176, "ligand's_intrinsic_charge_e": -0.32}, {"ligand": "Br", "count": 3, "distances_Å": {"Re–Br": 2.35}, "bond_order": 1.03, "relaxed_force_constant_N_per_m": 243, "ligand's_intrinsic_charge_e": -0.12}], "angles_degrees": {"Br–Re–Br": [90, 120, 180]}, "centre's_charge_e": {"intrinsic": 1.0, "Bader": 1.59}, "centre's_intrinsic_spin_population": 1.62, "dipole_moment_D": 0.01, "highest_filled_level_eV": -7.5, "orbital_gap_eV": 2.93, "zero_point_energy_kJ_per_mol": 11.6, "entropy_at_298_K_J_per_mol_K": 452, "strongest_harmonic_infrared_bands_[cm⁻¹,km/mol]": [[111, 1], [249, 84], [296, 62]], "atoms_Å": "Re 0.000 0.000 0.000; Br -0.220 -1.288 -2.071; Br -1.875 -1.106 0.885; Br 2.151 -0.888 0.324; Br -0.275 1.995 -1.211; Br 0.217 1.287 2.072"}}, {"species": "Br", "name": "bromine atom", "formula": "Br", "smiles": "[Br]", "spin": "doublet", "⟨S²⟩_in_ωB97M-V": 0.752}], "notes_on_the_results": {"doubts": ["ωB97M-V's reaction energy is 38 kJ/mol below CCSD(T)'s 55 (both electronic), so the main value is unsure.", "ReBr6 has a degenerate ground state, whose spin–orbit lowering (about 16 kJ/mol to first order) is treated only roughly, and may be missed in part or wholly. Every method shares that error.", "The DFT code warned of ReBr6 in CCSD(T) (reference not lowest), so that method's value is less sure."]}, "run_times": ["search over shapes, conformers and spins, with the learned potential OrbMol-v2, 2 runs (6 to 7 atoms): 17 to 34 s each on 4 vCPUs (AMD EPYC).", "PBE0-D3(BJ) relaxations and vibrations, in the DFT code, 2 runs (6 to 7 atoms): 10,191 to 16,468 s each on 8 vCPUs (AMD EPYC).", "single points in four functionals, with PBE0's charges and bond orders, in the DFT code, 3 runs (6 to 7 atoms): 318 to 1,549 s each on 8 vCPUs (AMD EPYC, Intel Xeon).", "PBE0-D3(BJ) relaxations and vibrations, in the DFT code (1 atoms): 7 s on 4 vCPUs (Intel Xeon).", "single points in four functionals, with PBE0's charges and bond orders, in the DFT code (1 atoms): 12 s on 4 vCPUs (Intel Xeon).", "PBE0 single points without and with spin–orbit coupling, in the DFT code, 2 runs (6 to 7 atoms): 228 to 628 s each on 8 vCPUs (AMD EPYC).", "CCSD(T) in a triple-zeta basis, and MP2 in a quadruple-zeta one, in the DFT code, 2 runs (6 to 7 atoms): 161 to 892 s each on one H200.", "CCSD(T) in a triple-zeta basis, and MP2 in a quadruple-zeta one, in the DFT code (7 atoms): 932 s on one H100.", "PBE0 single points without and with spin–orbit coupling, in the DFT code (2 atoms): 3 s on 4 vCPUs (AMD EPYC).", "CCSD(T) in a triple-zeta basis, and MP2 in a quadruple-zeta one, in the DFT code (1 atoms): 4 s on 4 vCPUs (AMD EPYC).", "PBE0-D3(BJ) single points of the two unrelaxed fragments, in the DFT code (6 atoms): 87 s on 8 vCPUs (AMD EPYC)."]}